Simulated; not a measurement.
{"material": "A free film of monoclinic (P2₁/c) ZrO2 with (-101) faces, 8 layers of cations thick, with its lattice free, bare", "series": ["A free film of monoclinic (P2₁/c) ZrO2 with (-101) faces, 8 layers of cations thick, bare. What changes is the strain.", "A free film of a compound in the phase monoclinic (P2₁/c) with (-101) faces, 8 layers of cations thick, with its lattice free, bare. What changes is the compound.", "A free film of ZrO2 with faces that come from the fluorite cube's {110}, 8 layers of cations thick, with its lattice free, bare. What changes is the phase and its face."], "method": "Plane-wave PAW DFT in VASP 6.6.1, with static nuclei and a 600 eV cutoff, on a neutral periodic film of Zr16O32 with 14 Å of vacuum and a dipole correction. It was cut from the crystal's r²SCAN+rVV10 structure (indexed on a cell of 5.130, 5.234 and 5.291 Å at 90.0°, 99.1° and 90.0°), with a face of 5.234 × 6.760 Å at 90.0°. Energies are on a 2×1 k-mesh that is shifted off Γ. Levels are on a 2×2 one with Γ, which can miss a band's edge, and so are HSE06's energies, as differences from r²SCAN+rVV10's. One-shot HSE06 is HSE06's energy and levels on r²SCAN+rVV10's orbitals, without self-consistency. There is no vibrational energy, substrate or electrode. It began as the film that was found at that lattice with the help of the learned potential PET-MAD, whose search is in its own record, and r²SCAN+rVV10 then relaxed its atoms and its face's cell, with steps from PET-MAD. Areas are those before that, and its bonds are compared with the crystal's with that strain undone. Every atom was free, with no symmetry. The other functionals' values are single points on that structure and on its crystal's. By our own marks, a film keeps its phase if at most a twentieth of its middle layers' bonds break, as few are new, and as vectors they lie within 0.42 Å of the crystal's on average. A bond that moves by over 1.2 Å counts as broken.", "known_errors": ["r²SCAN+rVV10's bare surface energies, as means over Wulff shapes, against 17 measured on oxides, nearly all by calorimetry on powders: 28% off on average (our mark is 25%), and 7 are too large in size; the changes between them are 79% off (mark 50%), and 37 of 49 go the right way. This missed our marks. The measurements disagree too: monoclinic ZrO2 has 3.45 J/m² by its heat of solution (Radha et al., 2009), and 1.93 by that of adsorbing water (Drazin and Castro, 2015).", "r²SCAN+rVV10's shifts of the outer atoms, against 18 from diffraction on TiO2, Al2O3, MgO and ZnO: 64% off on average (our mark is 40%), and 12 are too large in size; 16 of 18 have the right sign. This missed our marks.", "The crystals' ionisation energies in HSE06, one-shot or self-consistent, against 9 from photoemission on oxides and GaN: 7% off on average (our mark is 10%), and 3 are too large in size; the changes between them are 71% off (mark 50%), and 24 of 27 go the right way. This missed our marks.", "A search with twice the effort, from another seed, found a lower form, by over 0.02 J/m², in 0 of 40 bare films that keep their phase. The largest gain was 0.00 J/m², or 0% of their mean surface energy.", "The records give the forms so found, but a film with no such start may have missed as much.", "In PBEsol, Quantum ESPRESSO's energies for each area differ from VASP's by 1.1% on average, in 82 of our bare films.", "On average over the 319 of our bare ZrO2 films that had both, one-shot HSE06 differs from self-consistent HSE06 by 0.2% in the energy for each area, +0.05 eV (+0.6%) in the ionisation energy and +0.12 eV (+2.4%) in the gap."], "thickness_at_the_crystal's_density_nm": 1.59, "r²SCAN+rVV10_phase": "Of the 78 bonds that its middle has as cut, it has broken 0, and it has made 0 new. As vectors they lie 0.17 Å from the crystal's. The coordination there is 6.8. So it keeps its phase.", "energies": {"about": "The film's energy over that of its crystal, for the area of its two faces, so it's their mean.", "surface_energy_J_per_m2": {"r²SCAN+rVV10": 1.61, "r²SCAN": 1.417, "PBEsol": 1.299, "LDA": 1.49, "one-shot HSE06": 1.327, "HSE06": 1.326, "spread_as_percent_of_the_main_value": 19}, "the_compound's_usual_phase": "monoclinic (P2₁/c)", "the_film's_energy_over_that_phase's_crystal_meV_per_cation": {"r²SCAN+rVV10": 444.5, "r²SCAN": 391.1, "PBEsol": 358.6, "LDA": 411.2, "one-shot HSE06": 366.3, "HSE06": 366.1}}, "r²SCAN+rVV10_stress": {"principal_strains_percent": [1.86, -1.32], "energy_gained_by_freeing_the_lattice_meV_per_cation": 12.1}, "levels_eV": {"the_top's_vacuum_over_the_bottom's": {"r²SCAN+rVV10": -0.01, "r²SCAN": -0.01, "PBEsol": -0.01, "LDA": -0.01, "HSE06": -0.01}, "about_the_edges": "Against the vacuum beside each face. The film's own edges are its last filled and first empty levels, wherever in the film they lie. The crystal's edges are those of the bulk, placed by the mean potential at the middle layers' cations, so they leave out surface states and confinement.", "the_film's_own_edges": {"r²SCAN+rVV10": {"top": {"ionisation_energy": 6.89, "electron_affinity": 2.49}, "bottom": {"ionisation_energy": 6.89, "electron_affinity": 2.49}, "gap": 4.4}, "one-shot HSE06": {"top": {"ionisation_energy": 7.63, "electron_affinity": 2.03}, "bottom": {"ionisation_energy": 7.64, "electron_affinity": 2.04}, "gap": 5.6}, "HSE06": {"top": {"ionisation_energy": 7.57, "electron_affinity": 2.07}, "bottom": {"ionisation_energy": 7.58, "electron_affinity": 2.08}, "gap": 5.5}}, "the_crystal's_edges": {"r²SCAN+rVV10": {"top": {"ionisation_energy": 6.82, "electron_affinity": 2.68}, "bottom": {"ionisation_energy": 6.83, "electron_affinity": 2.68}, "gap": 4.14}, "one-shot HSE06": {"top": {"ionisation_energy": 7.55, "electron_affinity": 2.24}, "bottom": {"ionisation_energy": 7.56, "electron_affinity": 2.25}, "gap": 5.31}, "HSE06": {"top": {"ionisation_energy": 7.49, "electron_affinity": 2.27}, "bottom": {"ionisation_energy": 7.5, "electron_affinity": 2.27}, "gap": 5.22}}}, "r²SCAN+rVV10_structure": {"about": "Coordinations are Hoppe's effective ones, with their weighted bond lengths. An anion's charge is Bader's, with its hydrogens'. A face's anions are those down to 1.2 Å under its outer layer of cations.", "space_group_within_0.05_A": "P2_1", "its_cut_leaves_two_like_faces": true, "the_crystal": {"coordination": 6.7, "bond_A": 2.143, "bader_charge_e": 2.67, "anions": ["4 O on 3 cations at 2.10 Å, -1.31 e", "4 O on 4 cations at 2.21 Å, -1.36 e"]}, "layers_of_cations_from_the_top": {"coordination": [4.8, 6.8, 6.8, 6.8, 6.8, 6.8, 6.8, 4.8], "bond_A": [2.046, 2.143, 2.164, 2.145, 2.145, 2.163, 2.143, 2.046], "bader_charge_e": [2.59, 2.66, 2.67, 2.67, 2.67, 2.67, 2.66, 2.59]}, "spacings_between_them_A": [1.722, 1.874, 2.001, 1.904, 2.0, 1.875, 1.723], "their_changes_from_the_crystal's_percent": [-13.1, -5.4, 0.9, -3.9, 0.9, -5.4, -13.1], "each_face's_anions_and_any_foreign_ones_inside": {"top": ["1 O on 2 cations at 2.00 Å, -1.28 e", "3 O on 3 cations at 2.11 Å, -1.31 e"], "bottom": ["1 O on 2 cations at 2.00 Å, -1.28 e", "3 O on 3 cations at 2.11 Å, -1.31 e"]}, "cell_A": [[5.331, 0.0, 0.0], [0.0, 6.671, 0.0], [0.0, 0.0, 29.2]], "fractional_positions": {"O": "0.0104 0.8396 0.7606; 0.7598 0.3830 0.7375; 0.2305 0.3360 0.7279; 0.6079 0.0599 0.7018; 0.7259 0.6548 0.6730; 0.0970 0.9743 0.6726; 0.2538 0.6037 0.6647; 0.8735 0.3305 0.6395; 0.3926 0.1901 0.6253; 0.7550 0.9074 0.6038; 0.2389 0.8383 0.5917; 0.6382 0.5788 0.5688; 0.1337 0.4289 0.5652; 0.7434 0.1668 0.5389; 0.2592 0.1005 0.5283; 0.8614 0.8369 0.5019; 0.3611 0.6821 0.4983; 0.7590 0.4185 0.4718; 0.2433 0.3522 0.4612; 0.6334 0.0900 0.4349; 0.1376 0.9401 0.4313; 0.7383 0.6808 0.4084; 0.2546 0.6118 0.3962; 0.8917 0.3294 0.3748; 0.3727 0.1891 0.3607; 0.7529 0.9158 0.3354; 0.5966 0.5457 0.3273; 0.2250 0.8647 0.3271; 0.1069 0.4596 0.2983; 0.7295 0.1834 0.2721; 0.2589 0.1363 0.2627; 0.5080 0.6799 0.2394", "Zr": "0.9656 0.1016 0.7273; 0.0058 0.5966 0.7213; 0.5209 0.3637 0.6780; 0.4593 0.8829 0.6527; 0.9561 0.6180 0.6077; 0.0426 0.1339 0.5946; 0.5391 0.8777 0.5406; 0.4608 0.3854 0.5248; 0.9605 0.1336 0.4754; 0.0390 0.6412 0.4595; 0.5419 0.3852 0.4056; 0.4555 0.9013 0.3923; 0.9585 0.6368 0.3474; 0.0198 0.1558 0.3221; 0.5047 0.9225 0.2787; 0.4643 0.4178 0.2728"}}, "run_times": ["a crystal's r²SCAN+rVV10 relaxation in VASP, with steps from PET-MAD, 10 runs (12 to 24 atoms): 274 to 1,537 s each on 16 vCPUs (AMD EPYC, Intel Xeon).", "a search of the faces with the learned potential PET-MAD, 2 runs (48 atoms): 136 to 309 s each on 16 vCPUs (Intel Xeon).", "a film's r²SCAN+rVV10 relaxation in VASP, with steps from PET-MAD, 2 runs (48 atoms): 458 to 1,374 s each on 16 vCPUs (AMD EPYC).", "relaxations with the learned potential PET-MAD (48 atoms): 42 s on 8 vCPUs (AMD EPYC).", "a film's single points in VASP, in r²SCAN+rVV10, r²SCAN, PBEsol and the LDA, with Bader's charges by critic2 (48 atoms): 662 s on 16 vCPUs (AMD EPYC).", "a film's one-shot HSE06 single point in VASP, after one in r²SCAN+rVV10 (48 atoms): 737 s on 16 vCPUs (AMD EPYC).", "a film's HSE06 single point in VASP, after one in r²SCAN+rVV10 (48 atoms): 4,979 s on 32 vCPUs (Intel Xeon).", "a crystal's single points in VASP, in r²SCAN+rVV10, r²SCAN, PBEsol and the LDA, with Bader's charges by critic2 (12 atoms): 153 s on 8 vCPUs (AMD EPYC).", "a crystal's one-shot HSE06 single point in VASP, after one in r²SCAN+rVV10, 2 runs (12 atoms): 177 to 197 s each on 8 vCPUs (AMD EPYC).", "a crystal's HSE06 single point in VASP, after one in r²SCAN+rVV10 (12 atoms): 1,122 s on 16 vCPUs (AMD EPYC).", "a crystal's single points in VASP, in r²SCAN+rVV10, r²SCAN, PBEsol and the LDA, with Bader's charges by critic2 (12 atoms): 179 s on 16 vCPUs (AMD EPYC).", "a crystal's HSE06 single point in VASP, after one in r²SCAN+rVV10 (12 atoms): 1,148 s on 32 vCPUs (AMD EPYC).", "a crystal's r²SCAN+rVV10 relaxation in VASP, with steps from PET-MAD, 2 runs (12 atoms): 330 to 446 s each on 8 vCPUs (Intel Xeon)."]}